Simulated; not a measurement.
{"formula": "CuGa3As2Se2", "space_group": "P-4m2", "property": "point defect", "of": {"defect": "F on Se's site"}, "method": {"name": "HSE06 supercell at one k-point, with the atoms held where r²SCAN left them after a search in PBEsol, and corrected for its size", "program": "VASP 6.6.1, with our DFT code for the band gap and the permittivities, and pydefect 0.10.1 for the correction", "known_error": "Twenty donors' levels were 0.13 eV from measured ones on average, but the eight deeper than 0.1 eV were 0.3 off and the worst 1.2."}, "notes": ["Charges from +1 to −1 were calculated, in a supercell of 64 atoms whose images lie 11.2 Å apart. There, at one mean-value k-point, away from Γ, VASP relaxed nine defect structures with PBEsol, and then, with r²SCAN, the best at each charge that the defect held. A relaxation stops, often at its first step in the second functional, once it is predicted to gain under 4 meV more in the first or 8 meV in the second, and that gain is counted. One that runs out of steps may have up to 50 meV left. The size correction (after Kumagai and Oba) uses a static permittivity of 11.5 to 12.3 by axis, from our DFT code's perturbation theory with r²SCAN. That functional gives this crystal a direct gap of only 0.30 eV, so the permittivity is a rough one, from a coarse k-mesh that avoids the points of high symmetry.", "Only the nearest neighbours are listed, so longer bonds may be left out.", "The remaining notes are on the crystal's structure and ground state.", "r²SCAN puts Cu's and Ag's filled d levels too high, so such a compound's gap is typically 0.6 to 1.1 eV too narrow, and can close."], "caution": "Some of these results are doubtful; see the notes after them.", "structure": {"cell": {"a": 3.976, "c": 11.282}, "sites": [["Cu", "1a", 0, 0, 0], ["Ga", "1d", 0, 0, 0.5], ["Ga", "2f", 0.5, 0.5, 0.2484], ["As", "2g", 0, 0.5, 0.3737], ["Se", "2g", 0, 0.5, 0.8801]], "relaxed_in": "r²SCAN", "starting_structure": "a calculated one, made by putting other elements into a structure from the Materials Project or the Crystallography Open Database and relaxing it with the learned potential PET-OMat"}, "values": {"host_band_gap_eV": 0.97}, "ground_state": {"method": "r²SCAN", "program": "our DFT code", "energy_above_hull_meV_per_atom": 9, "magnetic_order": "none"}, "notes_on_the_results": {"notes": ["VASP then ran HSE06 on three of the defect's structures and on the perfect cell, with the atoms held. Those are the states that were stable in r²SCAN or might become so, and the hybrid hasn't tested any other charge. The valence-band top is the perfect cell's highest level, moved by r²SCAN's step from its k-point to the true top, and the gap of 1.0 eV is HSE06's by our DFT code.", "As the Fermi level rises through the gap, the defect's charge seems to go from +1 to −1. (+1/−1) isn't settled: at a charge of 0, not every starting structure settled in the search for a distortion that traps its electron. Whatever that state's energy, the charges +1 and −1 cross 0.92 eV above the valence-band top and 0.05 eV below the conduction-band bottom, so the donor level is at least that deep. The charge of −1 may not be stable at all, since the state at a charge of 0 may lie lower.", "Counting from the valence-band top, the study from r²SCAN's energies, in the same gap, has (+1/−1) at 0.81 eV.", "At a charge of +1, it has 2 Ga at 2.02 to 2.05 Å, where Se had 2 Cu at 2.40 Å and 2 Ga at 2.46 Å (of which 2 Cu are now 3.54 to 3.59 Å away), and lies 0.9 Å off the site. At a charge of −1, it has 2 Ga at 1.85 to 2.45 Å, where Se had 2 Cu at 2.40 Å and 2 Ga at 2.46 Å (of which 2 Cu are now 2.95 Å away), and lies 0.9 Å off the site, and one Ga atom has moved 1.0 Å towards the defect's site.", "Not every starting structure settled in the search for a distortion that traps an electron at a charge of +1, so a lower state at a charge of 0 may have been missed.", "These further numbers aren't settled. By HSE06's own states, at +1, 0 and −1, (+1/0) lies 0.16 eV inside the conduction band."]}, "run_times": {"this_property": ["Our DFT code, r²SCAN single point (8 atoms, 50 k-points): 9 s on 4 vCPUs (AMD EPYC).", "Our DFT code, HSE06 single point with band energies, 2 runs (8 atoms, 147 k-points): 71 s (bands at 2 k-points) and 2.4 min (bands at 5 k-points) on 16 vCPUs (AMD EPYC).", "Our DFT code, HSE06 single point (8 atoms, 147 k-points): 47 s on 16 vCPUs (AMD EPYC).", "Our DFT code, r²SCAN single point with band energies (8 atoms, 150 k-points, bands at 4 k-points): 14 s on 4 vCPUs (AMD EPYC).", "Our DFT code, r²SCAN DFPT permittivity and Born charges with their ground state (8 atoms, 50 k-points): 4.5 min on 4 vCPUs (AMD EPYC).", "Our DFT code, r²SCAN DFPT Γ-point phonons with their ground state (8 atoms, 50 k-points): 24 min on 4 vCPUs (AMD EPYC).", "pydefect, finite-size charge corrections, 10 runs: 2 s each on 4 vCPUs, summing to 20 s.", "Its runs, timed or not, include those on the perfect crystal, and the semilocal search for the defect's structures."]}}